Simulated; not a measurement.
{"formula": "CdZn4Se5", "space_group": "I-4m2", "property": "barrier to an atom's migration", "of": {"atom": "Se", "mechanism": "interstitial", "path": "the easiest"}, "method": {"name": "HSE06 in a supercell, on paths from nudged elastic bands in the learned potential PET-MAD", "program": "The DFT code, with UPET 0.3.1 and ASE 3.30 for the paths", "known_error": "In our tests on 21 barriers of charged defects in insulators, nearly all of them vacancies, HSE06 missed the measured one by 0.16 eV on average and was too low in 17, where r²SCAN missed by 0.13 eV; none of those defects was neutral."}, "notes": ["The barrier is the least energy, above the lowest form of one isolated interstitial, at which the hops that were found join into an endless path. The energy to make the interstitial, its binding to other defects, and zero-point motion are left out.", "The supercell has 90 atoms and repeats every 12.2 Å, with the crystal's lattice held. The supercell is neutral, but its interstitial may pass charge to the crystal's bands, and a real one may be charged. The lattice is r²SCAN's, and HSE06's own could give another barrier.", "The potential's own figures, the hops' lengths and the size corrections come from structures that the learned potential PET-MAD relaxed and DFT didn't. The potential was trained on r²SCAN.", "Each energy has its own size correction, for the strain between the defect and its periodic copies, which the potential finds in a cell of 180 atoms.", "HSE06 samples the supercell's whole zone with one special k-point.", "For such a defect a potential can be much farther from DFT than for a simple ion in a salt.", "An element's sites are numbered in the order in which the structure lists them.", "The search follows a limited number of forms and hops, and can miss a lower path.", "Fixed settings of the search for hops, unless a run says otherwise: BFGS relaxes the defect's forms to 0.015 eV/Å or for 150 steps, whichever comes first. Each hop is first relaxed halfway along, in up to 5 of the roomiest ways past the atoms in between. Only hops that may bear on a barrier, and a few more, get a band, by one of those ways. Another way gets one only if its middle lies below that band's top, so a lower way can be missed. A band starts with 5 to 9 images between its ends, and has springs of 1 eV/Å² and the improved tangent. FIRE moves it to 0.3 eV/Å or for 25 steps, and then, with its top image climbing and looser limits for the others, to 0.04 eV/Å or for 80 steps. A band that passes a resting place is split there. A top image that hasn't settled is then moved on its own, by BFGS. A hop is given up if its ends relax to other places, if over 0.12 eV/Å is left on its top image, or if an atom jumps over 2.2 Å between images. In a larger cell BFGS relaxes each form and saddle to 0.01 eV/Å or for 110 steps, with a saddle kept from moving along its unstable mode, or along its band if none is found. It counts as lost there if its fastest atom's distance to one of its 4 nearest neighbours changes by over 0.3 Å. Any band still running 120 minutes into the search is stopped, and so is any relaxation at 180 minutes.", "Fixed settings of the denser bands in PET-MAD: up to 12 hops that still have no saddle, and may decide the easiest path or the barrier that was asked for, get such bands from two starts, and keep the lower. Those have 7 to 35 images between their ends, whatever number the run has set, and springs of 5 eV/Å². FIRE moves them whole for up to 250 steps, and only then do their top images climb, by BFGS. They are given up 220 minutes into the search, and in this potential the search's other two limits on time are 180 minutes longer than usual.", "Fixed settings of DFT's correction of a hop: it takes up to 10 quasi-Newton steps, which start from the potential's force constants and move no atom over 0.2 Å. They end once the next is predicted to change the energy by under 0.02 eV, or 0.06 after the last that is allowed, and that change is added. A saddle whose first forces reach 0.15 eV/Å (rms) is also tested by a step off it, if any step is left. HSE06 takes its own such steps after the semilocal functional's, from that one's geometry and force constants wherever it has settled the cell.", "The remaining notes are on the crystal's structure and ground state.", "The gap in r²SCAN is typically 20 to 30% too narrow, by our tests."], "caution": "The crystal's structure or ground state is in some doubt; see the notes after the results.", "structure": {"cell": {"a": 4.057, "c": 28.986}, "sites": [["Cd", "2a", 0, 0, 0], ["Zn", "4e", 0, 0, 0.2019], ["Zn", "4e", 0, 0, 0.3944], ["Se", "2c", 0, 0.5, 0.25], ["Se", "4f", 0, 0.5, 0.0578], ["Se", "4f", 0, 0.5, 0.6537]], "relaxed_in": "r²SCAN", "starting_structure": "a calculated one from the Materials Project"}, "values": {"barrier_eV": 0.34, "path_crosses_the_crystal": "along a, or along a like direction in a separate row", "hops_calculated_in_DFT": [{"between": "form A and form A", "atoms_move_by_Å": [1.63, 1.32, 1.32], "saddle_above_the_lowest_form_eV": 0.34}], "neighbours_of_the_atom_that_moves_farthest": {"at_the_limiting_saddle": "1 Zn at 2.30 Å and 4 Cd at 3.27 Å", "nearest_other_atom_there": "Se at 2.61 Å", "nearest_Zn_there_had_they_not_moved": "1.79 Å"}, "size_correction_in_the_barrier_eV": 0.02, "by_the_learned_potential_alone": {"barrier_eV": 0.37, "energies_along_the_limiting_hop_without_size_correction_eV": [0.0, 0.09, 0.29, 0.34, 0.28, 0.08, 0.0], "limiting_hop_bows_by_Å": 0.1}}, "ground_state": {"method": "r²SCAN", "program": "dft", "energy_above_hull_meV_per_atom": 9, "magnetic_order": "none"}, "notes_on_the_results": {"notes": ["As the potential relaxes it, without DFT, the interstitial can rest in several forms. Form A is a pair of Se atoms 2.42 Å apart, in place of one on a site of Se2. Form B, which is 0.53 eV higher, is a pair of Se atoms 2.35 Å apart, in place of one on a site of Se2. Form C, which is 0.70 eV higher, is a pair of Se atoms 2.40 Å apart, in place of one on a site of Se3. Form D, which is 0.74 eV higher, is a pair of Se atoms 2.39 Å apart, in place of one on a site of Se1.", "For comparison, r²SCAN by the DFT code puts the limiting saddle 0.31 eV above the same form of the interstitial, with the same correction for the cell's size, where HSE06 has 0.34. r²SCAN's forces were already small for the interstitial and the saddle, which it left as the potential had relaxed them.", "The interstitial and the saddle were both started with a spin, and ended with none.", "On the interstitial as the potential had relaxed it, HSE06 found forces of 0.07 eV/Å (rms), and took 1 step, which moved atoms by up to 0.03 Å. On the saddle as the potential had relaxed it, HSE06 found forces of 0.07 eV/Å (rms), and took 1 step, which moved atoms by up to 0.04 Å.", "Of 40 candidate hops, the potential has a finished band for 19. The search dropped 10 of the 40 beforehand, for lying over about 5 eV halfway or for sliding to another resting place. With no correction for the cell's size, it has the limiting hop's top at 0.34 eV. The lowest hops that this calculation left to the potential are one from form B to form B, of 1.15 Å along a, with its top at 0.55 eV; one from form B to form B, of 1.56 Å along a, at 0.59 eV; one from form A to form B, in which 2 atoms move together, by 1.87 and 0.88 Å, at 0.69 eV. Those with no finished band include one from form A to form A, in which 3 atoms move, by 2.60, 1.32 and 1.32 Å, whose roughly relaxed middle lies at 0.78 eV (though its saddle is probably over 0.83).", "HSE06's barrier was sought only for the easiest path. In the semilocal functional, the easiest path takes 0.31 eV, and joining hops into one network in all three directions takes 0.83 eV, by a calculation that rests partly on structures which only the potential relaxed.", "In the supercell the potential has 0.34 eV for the saddle that limits its own easiest path, and on the same structures, with no atom moved, a second potential, PET-OMat, has 0.27 eV.", "The remaining notes are on the crystal's structure and ground state.", "Learned potentials relaxed some other structures of this formula and put them higher, and DFT didn't calculate them, so one may still be lower."]}, "run_times": {"this_property": ["HSE06 single point (10 atoms, 25 k-points): 14 s on 16 vCPUs (AMD EPYC).", "HSE06 single point, 4 runs (91 atoms, 1 k-point, spin-polarised): 3.9 to 4.4 min each on 32 vCPUs (AMD EPYC), summing to 17 min.", "r²SCAN single point (10 atoms, 25 k-points): 5 s on 4 vCPUs (Intel Xeon 6975P-C).", "r²SCAN single point, 2 runs (91 atoms, 1 k-point, spin-polarised): 43 to 46 s each on 16 vCPUs (AMD EPYC).", "The learned potential PET-MAD, relaxations and nudged elastic bands for an interstitial's hops, then single points of the smaller cell in PET-OMat (91 atoms, at least 19 paths, minima and saddles relaxed again with 181 atoms): 38 min on 16 vCPUs (AMD EPYC).", "The learned potential PET-MAD, finite-difference Hessian to precondition DFT's steps, 2 runs (91 atoms): 90 to 94 s each on 4 vCPUs (AMD EPYC).", "Together these used 20 vCPU-hours."]}}